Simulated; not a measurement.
{"formula": "LaF3", "space_group": "P6_3/mmc", "property": "Seebeck coefficient against doping and temperature", "of": {"carriers": "holes"}, "method": {"name": "Boltzmann equation at a constant relaxation time, on r²SCAN's bands with spin–orbit coupling", "program": "The DFT code and BoltzTraP2 26.3.1", "known_error": "In our only tests with gaps over 1 eV in r²SCAN, on three oxides and TiCoSb, whose gaps reach 2.2 eV, it fell short of all 14 measured coefficients, typically by a third."}, "notes": ["BoltzTraP2 interpolated the bands from 100 k-points that symmetry leaves distinct, and misses further points near the edges by about 1 meV.", "Each mass is that of one parabolic band with as many holes and the same conductivity or Seebeck coefficient.", "The values without an axis are for grains of all orientations side by side.", "While one sign of carrier conducts, the coefficient depends on how the relaxation time changes with energy, and not on its length. The second set of values has scattering in proportion to the density of states, which in doped crystals missed measurements by more, nearly always falling short, and sometimes had the wrong sign.", "Doping only moves the Fermi level in the static crystal's bands, which is crude at 10²¹ per cm³. Phonon drag and polarons are left out, and whether the crystal can be so doped or so heated isn't calculated.", "The remaining notes are on the crystal's structure and ground state.", "A real form can lie above another if it is made at high pressure or temperature. DFT can also misrank two forms, as r²SCAN puts rutile above anatase, and hcp Co above bcc.", "The gap of a halide in r²SCAN is typically 25 to 35% too narrow, by our tests."], "caution": "Some of these results are doubtful; see the notes after them.", "values": {"net_doping_per_cm3": [1e+18, 1e+19, 1e+20, 1e+21], "seebeck_coefficient_microvolt_per_K": {"300 K": [617, 420, 228, 81], "600 K": [714, 516, 320, 144], "900 K": [773, 574, 377, 191]}, "seebeck_coefficient_with_scattering_by_density_of_states_microvolt_per_K": {"300 K": [559, 362, 177, 42], "600 K": [651, 453, 258, 84], "900 K": [705, 506, 310, 123]}, "seebeck_coefficient_by_axis_microvolt_per_K": {"a": {"300 K": [612, 414, 223, 73], "600 K": [703, 505, 309, 133], "900 K": [774, 576, 379, 199]}, "c": {"300 K": [618, 420, 230, 82], "600 K": [716, 517, 322, 145], "900 K": [772, 574, 377, 190]}}, "conductivity_over_relaxation_time_1e18_per_ohm_m_s": {"300 K": [0.02, 0.2, 2.0, 18], "600 K": [0.018, 0.18, 1.8, 16], "900 K": [0.015, 0.15, 1.5, 13]}, "conductivity_over_relaxation_time_by_axis_1e18_per_ohm_m_s": {"a": {"300 K": [0.0047, 0.047, 0.46, 4.0], "600 K": [0.004, 0.04, 0.39, 3.4], "900 K": [0.0032, 0.032, 0.32, 2.8]}, "c": {"300 K": [0.05, 0.5, 5.0, 46], "600 K": [0.046, 0.46, 4.6, 42], "900 K": [0.038, 0.38, 3.8, 35]}}, "fermi_level_below_the_valence_band_top_eV": {"300 K": [-0.12, -0.06, 0.01, 0.13], "600 K": [-0.3, -0.18, -0.06, 0.1], "900 K": [-0.51, -0.33, -0.15, 0.05]}, "conductivity_mass_in_electron_masses": {"300 K": [1.4, 1.4, 1.4, 1.6], "600 K": [1.6, 1.6, 1.6, 1.7], "900 K": [1.9, 1.9, 1.9, 2.1]}, "seebeck_mass_in_electron_masses": {"300 K": [2.6, 2.6, 2.6, 2.8], "600 K": [2.8, 2.8, 2.8, 2.9], "900 K": [2.9, 2.9, 2.9, 3.0]}, "highest_power_factor_over_relaxation_time_1e10_W_per_m_K2_s": {"300 K": 13, "600 K": 34, "900 K": 49}, "doping_at_that_power_factor_per_cm3": {"300 K": 4e+20, "600 K": 1e+21, "900 K": 1e+21}, "seebeck_coefficient_at_that_power_factor_microvolt_per_K": {"300 K": 130, "600 K": 144, "900 K": 191}, "gap_of_these_bands_eV": 6.67}, "structure": {"cell": {"a": 4.159, "c": 7.341}, "sites": [["La", "2c", "1/3", "2/3", 0.25], ["F", "2b", 0, 0, 0.25], ["F", "4f", "1/3", "2/3", 0.58]], "relaxed_in": "r²SCAN", "starting_structure": "a calculated one from the Materials Project"}, "ground_state": {"method": "r²SCAN", "program": "dft", "energy_above_hull_meV_per_atom": 19, "magnetic_order": "none"}, "notes_on_the_results": {"notes": ["The bands have a gap of 6.67 eV, against a gap of 6.76 eV without spin–orbit coupling. r²SCAN puts empty f bands too low and filled ones too high, so these results would be unreliable if the narrow f bands of La lay near a band edge, which this calculation doesn't tell.", "Within 0.3 eV of their top, the valence bands have maxima at Γ (one valley).", "The highest power factor is sought among the dopings of 10¹⁷ to 10²¹ per cm³ that give the coefficient the carriers' own sign, and leave the Fermi level within 0.5 eV of the gap. At 600 and 900 K it is still rising at one of those limits.", "The remaining notes are on the crystal's structure and ground state.", "The crystal lies 19 meV per atom above another structure of this formula, a measured one (COD 9017319) in space group P-3c1."]}, "run_times": {"this_property": ["r²SCAN+SOC single point with band energies, 2 runs (8 atoms, 108 k-points): 6 s (bands at 36 k-points) and 7 s (bands at 94 k-points) on 16 vCPUs (AMD EPYC).", "r²SCAN+SOC single point with band energies (8 atoms, 108 k-points, bands at 10 k-points): 10 s on 4 vCPUs (AMD EPYC).", "BoltzTraP2, band interpolation and Boltzmann transport (8 atoms, 16 bands, 100 irreducible k-points): 10 s on 4 vCPUs (AMD EPYC).", "BoltzTraP2, band interpolation and search for valleys (8 atoms, 16 bands, 100 irreducible k-points): 4 s on 4 vCPUs (AMD EPYC).", "Together these used 5.1 vCPU-minutes."]}}